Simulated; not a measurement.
{"formula": "LiCm2OsO6", "space_group": "P2_1/c", "property": "relaxed structure and formation energy", "method": {"name": "r²SCAN", "program": "dft", "known_error": "On compounds of Pa to Cm in our tests, with or without rVV10, it missed over 50 measured formation enthalpies by 0.07 to 0.08 eV per atom and 147 volumes by 2.2% on average."}, "notes": ["DFT took every step of the relaxation. No distortion of lower symmetry was looked for, except any that an order of spins or orbitals brings, so the crystal may be unstable against one.", "The values with spin–orbit coupling rest on a further run, with no atom moved and the spins started along c. All the others leave it out. With Pa to Cm we haven't tested the coupling's effect on the formation energy against measurement, and it can differ much between functionals and between programs.", "The hull is built from a list of measured and predicted phases of these elements, in the same method. Most of those were relaxed by a learned potential and then loosely by DFT, which in a few left the potential's cell as it was.", "In our tests the cohesive energies of 22 transition metals missed by 0.4 eV per atom on average, and a compound carries its elements' errors in proportion.", "In our tests the cohesive energies of Th to Cm missed by up to 1 eV per atom.", "The density takes Cm's mass number as 247.", "A label such as O1 counts that element's sites, in the structure's order.", "Our list of phases has no other structure of this formula, so none was compared.", "Nearly all the compounds of Cm from which the hull is built are copies of like elements' compounds, so a missing competing phase is likelier than usual.", "Curium has no stable isotope, so this crystal is radioactive.", "The magnetic orders were compared without spin–orbit coupling, which is strong on Os, and can change which is lowest.", "r²SCAN can choose the wrong magnetic order, or give one to a crystal that really has none."], "caution": "Some of these results are doubtful; see the notes after them.", "values": {"formation_energy_eV_per_atom": -2.591, "energy_above_hull_meV_per_atom": 0, "cohesive_energy_eV_per_atom": 6.02, "band_gap_eV": 1.04, "gap_is_direct": false, "least_direct_gap_eV": 1.82, "density_g_per_cm3": 10.93, "volume_Å3_per_atom": 11.96, "magnetic_order": "ferrimagnetic", "kind_of_order_is_decided_in_this_method": true, "net_moment_μB_per_formula_unit": 11.0, "formation_energy_with_spin_orbit_eV_per_atom": -2.578, "band_gap_with_spin_orbit_eV": 1.01, "dimensions_of_bonding": 3, "is_polar": false, "nearest_neighbours_Å": {"Os–O": 1.97, "Li–O": 2.05, "Cm–O": 2.32}, "neighbours": {"Li": "6 O (2 at 2.05 and 4 at 2.16 Å) [LiO₆ octahedron, angles 87 to 93°]", "Cm": "8 O at 2.32 to 2.71 Å [1 more O at 3.21 Å]", "Os": "6 O (4 at 1.97 and 2 at 1.98 Å) [OsO₆ octahedron]", "O1": "1 Os at 1.97 Å, 1 Li at 2.05 Å and 2 Cm at 2.32 and 2.37 Å", "O2": "1 Os at 1.97 Å, 1 Li at 2.16 Å and 3 Cm (1 at 2.36, 1 at 2.57 and 1 at 2.63 Å)", "O3": "1 Os at 1.98 Å, 1 Li at 2.16 Å and 3 Cm (1 at 2.38, 1 at 2.55 and 1 at 2.71 Å)"}, "shortest_distances_of_other_pairs_Å": {"Li–Cm": 3.12, "Cm–Os": 3.13, "Cm–Cm": 3.82, "Li–Os": 3.84}, "lowest_mixture_of_other_formulas": [{"formula": "Cm3OsO7", "space_group": "Pna2_1", "share_of_atoms": 0.733, "formation_energy_eV_per_atom": -2.834, "structure_is_by_analogy": true}, {"formula": "Li3OsO4", "space_group": "P-1", "share_of_atoms": 0.267, "formation_energy_eV_per_atom": -1.806, "structure_is_from": "our own calculations"}], "energy_above_that_mixture_meV_per_atom": -31}, "structure": {"cell": {"a": 5.38, "b": 5.79, "c": 9.433, "beta": 125.52}, "sites": [["Li", "2a", 0, 0, 0], ["Cm", "4e", 0.267, 0.0744, 0.7486], ["Os", "2d", 0.5, 0, 0.5], ["O", "4e", 0.151, 0.0332, 0.2548], ["O", "4e", 0.2489, 0.6832, 0.049], ["O", "4e", 0.3798, 0.2102, 0.056]], "relaxed_in": "r²SCAN", "before_relaxation": {"source": "a guess, made by putting other elements into another crystal's structure, with its cell estimated from like compounds, by learned potentials and a fit to DFT's volumes", "space_group": "P2_1/c", "cell": {"a": 5.3, "b": 5.87, "c": 9.177, "beta": 124.82}, "sites": [["Li", "2a", 0, 0, 0], ["Cm", "4e", 0.2751, 0.0898, 0.7494], ["Os", "2d", 0.5, 0, 0.5], ["O", "4e", 0.1338, 0.0336, 0.249], ["O", "4e", 0.2355, 0.6823, 0.0537], ["O", "4e", 0.391, 0.198, 0.0582]]}}, "notes_on_the_results": {"notes": ["Through its 6 O, Li shares faces with 2 Cm, edges with 4 Cm, and corners with 2 Cm and 6 Os. Through its 8 O, Cm shares faces with 1 Li and 1 Os, edges with 2 Li, 4 Cm and 2 Os, and corners with 1 Li, 6 Cm and 1 Os. Through its 6 O, Os shares faces with 2 Cm, edges with 4 Cm, and corners with 6 Li and 2 Cm.", "The formation energy is relative to bcc Li, antiferromagnetic distorted double hcp Cm, hcp Os and O₂ molecules.", "The relaxed crystal is itself among the listed phases, one built by analogy with a form of LiNd₂OsO₆.", "The band gap runs from the top of the valence bands at the zone-boundary point k = (0.5, 0.5, −0.5) in the minority spin to the bottom of the conduction bands at the zone-boundary point k = (0.5, 0, −1) in the other. The least direct gap within one spin lies at the zone-boundary point k = (0.5, 0, −1). Here k is in the reciprocal axes of the conventional cell.", "Without a U, the gap in r²SCAN of a compound with moments on an open d shell can be several times too narrow."]}, "run_times": {"relaxation_and_ground_state": ["r²SCAN single point (20 atoms, 48 k-points, spin-polarised): 2.0 min on 4 vCPUs (Intel Xeon).", "r²SCAN single point, 28 runs (spin-polarised): from 19 s (20 atoms, 72 k-points, light settings) to 88 s (20 atoms, 168 k-points) on 16 vCPUs, summing to 20 min.", "r²SCAN relaxation, 5 runs (spin-polarised): from 1.8 min (20 atoms, 72 k-points, 8 steps) to 6.5 min (20 atoms, 168 k-points, 8 steps) on 16 vCPUs, summing to 14 min.", "r²SCAN single point with band energies, 3 runs (20 atoms, spin-polarised): from 31 s (24 k-points, bands at 16 k-points) to 87 s (168 k-points, bands at 101 k-points) on 16 vCPUs (Intel Xeon), summing to 2.9 min.", "r²SCAN+SOC single point with band energies (20 atoms, 24 k-points, bands at 16 k-points): 2.3 min on 16 vCPUs (Intel Xeon).", "Together these used 11 vCPU-hours."]}}